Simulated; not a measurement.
{"formula": "Tl2UBr2Cl4", "space_group": "C2/m", "property": "relaxed structure and formation energy", "method": {"name": "r²SCAN+U (U = 1 eV on uranium)", "program": "dft", "known_error": "On oxides and halides of Ce and uranium in our tests, it missed measured formation enthalpies by 0.04 eV per atom on average."}, "notes": ["A learned potential took the relaxation's first steps, and DFT finished it. No distortion of lower symmetry was looked for, except any that an order of spins or orbitals brings, so the crystal may be unstable against one.", "The values with spin–orbit coupling rest on a further run, with no atom moved and the spins started along c. All the others leave it out.", "The hull is built from a list of measured and predicted phases of these elements, in the same method. Most of those were relaxed by a learned potential and then loosely by DFT, which in a few left the potential's cell as it was.", "The energies of the metals with a U, and of O₂, F₂ and Cl₂, each have a shift that is fitted to measured formation enthalpies.", "Our list of phases has no other structure of this formula, so none was compared.", "The moments on uranium are the spins alone, without the orbital moment, which opposes the spin and is usually as large or larger. The real moments on uranium, and their order, may be quite different, or they may vanish.", "Uranium has no stable isotope, so this crystal is radioactive.", "The formation energy isn't corrected for spin–orbit coupling.", "In our tests on UO₂, CeO₂ and CeF₃, the gap in r²SCAN+U was about 1 to 3 eV too narrow (against the measured gaps in Chen and Kaltsoyannis, J. Phys. Chem. C 126, 11426, 2022; Lukens et al., Chemical Science, 2023; and Itoh et al., Journal of Luminescence, 2009).", "With spin–orbit coupling a gap in r²SCAN+U is usually too narrow, so it needn't be nearer the real one than the gap without.", "r²SCAN+U can choose the wrong magnetic order, or give one to a crystal that really has none."], "caution": "Some of these results are doubtful; see the notes after them.", "structure": {"cell": {"a": 13.371, "b": 7.236, "c": 7.534, "beta": 124.89}, "sites": [["Tl", "4i", 0.2413, 0, 0.769], ["U", "2a", 0, 0, 0], ["Br", "4i", 0.2507, 0, 0.3383], ["Cl", "8j", 0.0455, 0.251, 0.8054]], "relaxed_in": "r²SCAN+U (U = 1 eV on uranium)", "before_relaxation": {"source": "a calculated one from the Alexandria database", "space_group": "C2/m", "cell": {"a": 13.369, "b": 7.386, "c": 7.638, "beta": 113.94}, "sites": [["Tl", "4i", 0.263, 0, 0.7857], ["U", "2a", 0, 0, 0], ["Br", "4i", 0.2039, 0, 0.3159], ["Cl", "8j", 0.076, 0.2475, 0.8406]]}}, "values": {"formation_energy_eV_per_atom": -1.609, "energy_above_hull_meV_per_atom": 8, "band_gap_eV": 1.71, "gap_is_direct": false, "least_direct_gap_eV": 1.73, "density_g_per_cm3": 5.27, "volume_Å3_per_atom": 33.22, "magnetic_order": "ferromagnetic", "kind_of_order_is_decided_in_this_method": false, "net_moment_μB_per_formula_unit": 2.0, "band_gap_with_spin_orbit_eV": 1.59, "dimensions_of_bonding": 3, "is_polar": false, "nearest_neighbours_Å": {"U–Cl": 2.62, "U–Br": 2.82, "Tl–Br": 3.32}, "neighbours": {"Tl": "3 Br (1 at 3.32 and 2 at 3.72 Å) and 4 Cl (2 at 3.32 and 2 at 3.35 Å) [1 more Br at 4.22 Å]", "U": "4 Cl at 2.62 Å and 2 Br at 2.82 Å [UCl₄Br₂ octahedron]", "Br": "1 U at 2.82 Å and 3 Tl (1 at 3.32 and 2 at 3.72 Å)", "Cl": "1 U at 2.62 Å and 2 Tl at 3.32 and 3.35 Å"}, "lowest_mixture_of_other_formulas": [{"formula": "Tl2UCl6", "space_group": "P2_1/c", "share_of_atoms": 0.667, "formation_energy_eV_per_atom": -1.733, "structure_is_from": "Alexandria"}, {"formula": "Tl2UBr6", "space_group": "P2_1/c", "share_of_atoms": 0.333, "formation_energy_eV_per_atom": -1.382, "structure_is_from": "Alexandria"}], "energy_above_that_mixture_meV_per_atom": 8}, "notes_on_the_results": {"notes": ["The crystal's relaxation moved far from the starting structure.", "Through its 3 Br and 4 Cl, Tl shares edges with 4 Tl and 3 U, and corners with 2 Tl and 1 U. Through its 2 Br and 4 Cl, U shares edges with 6 Tl, and corners with 2 Tl.", "The formation energy is relative to hcp Tl, uranium's fitted energy, solid Br₂ and Cl₂'s fitted energy.", "The magnetic order is undecided, since the lowest states are too close to rank with confidence. The spins lie 7.2 Å or more apart and hardly couple, so they would be paramagnetic at all but the lowest temperatures.", "The gap depends on the order: in r²SCAN+U and on the same k-points, another state, with opposed spins and no net moment, has a gap that is 0.07 eV wider.", "Occupations of the f shells' natural orbitals, out of 1 for each spin, with U = 1 eV on uranium: U, majority 1.00 × 2, 0.14, 0.13, 0.09, 0.06, 0.00 and minority 0.10 × 2, 0.09, 0.04, 0.03 × 2, 0.00. These 5f orbitals are found without spin–orbit coupling, which would mix them, so the real states are combinations of them.", "The electrons with a U may settle in several states, and this is the lowest that a search found in this cell.", "The band gap is indirect, from Γ to a point near k = (0, 0.58, 0). Both edges of the gap belong to the majority spin. The least direct gap within one spin lies at a point near k = (0, 0.32, 0). Here k is in the reciprocal axes of the conventional cell."]}, "run_times": {"relaxation_and_ground_state": ["The learned potential PET-OMat, first guess at the structure, which DFT may not use (9 atoms): 8 s on 4 vCPUs (AMD EPYC).", "r²SCAN+U single point, 9 runs: from 11 s (9 atoms, 36 k-points, light settings) to 4.3 min (9 atoms, 30 k-points, spin-polarised) on 4 vCPUs, summing to 8.7 min.", "r²SCAN+U single point, 10 runs (spin-polarised, light settings): from 15 s (9 atoms, 100 k-points) to 36 s (18 atoms, 64 k-points) on 16 vCPUs (Intel Xeon), summing to 3.9 min.", "r²SCAN+U search for the lowest filling of the orbitals, 2 runs (9 atoms, spin-polarised, light settings): 51 s (8 k-points) and 2.0 min (2×2×2 k-mesh) on 4 vCPUs (Intel Xeon).", "r²SCAN+U relaxation, 4 runs (9 atoms, spin-polarised): from 55 s (128 k-points, 2 steps) to 5.7 min (30 k-points, 19 steps) on 16 vCPUs, summing to 9.7 min.", "r²SCAN+U relaxation (18 atoms, 64 k-points, spin-polarised, 2 steps): 2.5 min on 32 vCPUs (Intel Xeon).", "r²SCAN+U relaxation, with its SCF unconverged (18 atoms, 64 k-points, spin-polarised): 2.4 min on 16 vCPUs (Intel Xeon).", "r²SCAN+U single point with band energies, 3 runs (9 atoms, 128 k-points, spin-polarised): from 29 s (bands at 15 k-points) to 32 s (bands at 87 k-points) on 16 vCPUs (Intel Xeon), summing to 91 s.", "r²SCAN+U single point with band energies (9 atoms, 3×3×3 k-mesh, bands at 19 k-points, spin-polarised): 22 s on 4 vCPUs (AMD EPYC).", "r²SCAN+U+SOC single point with band energies, 2 runs (9 atoms, 3×3×3 k-mesh): 36 s (bands at 19 k-points) and 7.7 min (with a search for the band edges over many further k-points) on 16 vCPUs.", "Together these used 9.0 vCPU-hours."]}}